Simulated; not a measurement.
{"title": "Selective deposition: the packing of a layer of AcOH [acetic acid] on methylated amorphous SiO₂ (a model of SiOCH), with 2.8 Si–CH₃ and 1.4 OH per nm²", "series": [{"series": "Selective deposition: a layer of AcOH [acetic acid] on each surface", "what_changes": "the surface"}, {"series": "Selective deposition: a layer of each inhibitor on methylated amorphous SiO₂ (a model of SiOCH), with 2.8 Si–CH₃ and 1.4 OH per nm²", "what_changes": "the inhibitor"}], "layer": "a layer of C₂H₃O₂ from AcOH, held by O–Si bonds, in place of some of the face's OH", "equation": "AcOH + OH* → C₂H₃O₂* + H₂O", "notation": "A star marks what is bound to the surface.", "method": {"slab": "The slab was cut from a glass that the learned potential PET-MAD-S 1.6 quenched from the melt, and that r²SCAN+rVV10 relaxed to zero stress. Its lower part is held, and the cut bonds there are capped with H or OH. That potential chose which silanols to condense, and CH₃ then took the place of four of the six OH that were left. One OH lies in the open, and the other is sheltered, on a Si that also bears a CH₃. r²SCAN+rVV10 relaxed that, and found none of a learned potential's annealed forms lower. For this record DFT relaxed all but the 34 held atoms of the slab's 109 (Si₂₉C₄H₂₀O₅₆), in a periodic cell of 12.05 by 12.04 Å at 91° (1.45 nm²) that is 30 Å high.", "dft": "Plane-wave PAW DFT, with a cutoff of 540 eV (around which the plane waves fade out), the Γ point alone, Gaussian smearing of 0.01 eV and a dipole correction. Each gas is one molecule in a box, at the same cutoff. Structures were converged on r²SCAN+rVV10's own forces, nearly always to 0.04 eV/Å, and to 0.1 unless a doubt says otherwise, by our optimiser, in which a learned potential only chooses the next point. Each energy is then a single point with a search for lower electronic states, magnetic ones included. The values in HSE06-D3(BJ), optB88-vdW, rev-vdW-DF2 and ωB97M-V are such single points on r²SCAN+rVV10's structures, and not those methods' own minima or saddles.", "form": "Its form is the product of a first reaction on the clean face: condensation of its O–H with the face's O–H group.", "search": "Molecules were added one at a time, from 189 starts in all, which the potential PET-MAD (PET-MAD-S 1.6, learned from r²SCAN without spin), with D3(BJ) added, relaxed and ranked. In that search each took the lowest site that was left, and the earlier ones kept theirs, though DFT may have preferred other sites at each coverage. The best were also annealed from 450 K with a second learned potential. At each listed coverage DFT took a few steps from the best few of each search, and relaxed the lowest. A lower packing may exist."}, "known_errors": ["This method's transition states missed our check against measurements: r²SCAN+rVV10 put 18 of 19, mostly of small molecules on silicon and metals, lower against the gas than experiments do, and was off by 0.38 eV on average (76% of their mean size, or 3.7 decades in a rate at 250 °C), and rev-vdW-DF2 by 0.30 eV (59%). A second check judged r²SCAN+rVV10's mean errors by pass marks that we fixed beforehand. Its measurements are mostly of small molecules, and its desorptions mostly of weakly bound ones, near 200 K. The 55 free-energy barriers to desorption from metals were 22% off, mostly too high, which passes, but is no better than guessing one value for all (rev-vdW-DF2 was 30% off, mostly too low, and misses). Without Au and Ag r²SCAN+rVV10's error is 32%, which would miss. The 31 on bare oxides and graphite were 18% off, which passes (rev-vdW-DF2 was 29% off, and misses). The 20 prefactors of desorption were 1.5 decades off, mostly too high, which only just passes, but is no better than guessing one value for all. The 16 free-energy barriers to a first reaction on metals were 26% off, mostly too low, which misses (rev-vdW-DF2 was 26% off, mostly too low, and misses). The 14 free-energy barriers to a layer's decomposition on metals were 51% off, mostly too high, which misses, and is no better than guessing one value for all (rev-vdW-DF2 was 50% off, and misses). The worst was four times too high, in a perfect layer that left its fragments no free site, and 3 more layers gave no value. The 10 chances that a precursor reacts at a collision were 4.2 decades off, too high in 8, which misses, and is no better than guessing one value for all (rev-vdW-DF2 was 4.0 decades off, too high in 8, and misses). About half of those references are our estimates from the dose that saturates a face, whereas the calculation is for its best site. The 12 chances that H₂ or CH₄ reacts at a collision with a metal were 1.6 decades off, too high in 12, which passes (rev-vdW-DF2 was 1.0 decades off, too high in 10, and passes). The 43 full layers' densities were 27% off, which misses. On metals the outcome was right for 42 of 43 molecules that react on heating, and 18 of 27 that leave whole, which misses. Another 5 of its slowest cases hadn't ended. No rate was checked for a precursor of Mo, Ru or Hf, on a native oxide, or for any precursor on a layer.", "Of 30 random early layers that were searched again, twice as hard and from another seed, 28 (nine on conductors) were compared in r²SCAN+rVV10, as the other two had since been given another form. The full layer's count changed in 10 (36%), by one molecule in seven and by two in three, so its density is rough. At the same coverage the mean energy of adding moved by 0.05 eV on average (4% of its mean size), either way. The first molecule's moved by over 0.1 eV in five, and by 0.69 eV (32%) at most.", "This is one patch of 1.5 nm² of one glass, whose sites differ from each other and from other patches'. It has strained small rings, and hollows about 5 Å deep. Its methyls are all on top, where a real low-k film also has them inside, and often pores.", "Every molecule takes one form, that of the first on the clean face, and counts only if it lies about as close to the face as that. Later reactions, such as further bonds to the face or cross-links, are left out, as are the barriers to adding each molecule. The cell holds a whole number of molecules, so the density comes in steps of 0.69 per nm². A real layer has disorder and gaps that so small a cell can't show.", "Energies are electronic ones, extrapolated to no smearing, with no zero-point, thermal or entropy terms and no spin–orbit coupling. They hold for this slab and coverage, and the slab's size wasn't varied for this case.", "These are calculated steps on ideal slabs, and no forecast of whether or where a film grows, even where the methods agree. A rule that we built on such steps called 22 of 50 published cases of selective deposition rightly (44%), where always saying “no selectivity” gets 25.", "The SiOCH slab may not be in its lowest form. "], "doubts": ["Some of these results are doubtful; see the notes after them."], "coverages": {"about": "An energy of adding is the equation's, for each molecule that was added since the row before, and is negative where that is favourable. Heights are those of each molecule's top atom above the clean face's four highest heavy atoms. The hidden share and the widest opening (a circle's diameter) are of the molecules' van der Waals spheres, seen from straight above. The spacing is the mean distance to the nearest molecule's foot. Charges are Bader's, for each molecule's largest fragment. All but the energies are r²SCAN+rVV10's.", "in_order": [{"molecules": 0, "per_nm2": 0.0, "protons_on_the_face": {"O–H": 2}, "dipole_e_Å": -0.13, "levels_from_the_vacuum_eV": {"highest_filled": -7.73, "lowest_empty": -1.43}}, {"molecules": 1, "per_nm2": 0.7, "is": "the full layer", "energy_of_adding_eV": {"r²SCAN+rVV10": 0.01, "rev-vdW-DF2": 0.06, "optB88-vdW": -0.03, "HSE06-D3(BJ)": 0.01, "ωB97M-V": -0.04}, "bonds_to_the_face": {"O–Si": {"for_each_molecule": 1.0, "mean_Å": 1.66}}, "heights_Å": [2.2], "spacing_Å": 12.0, "hidden_share": 0.12, "widest_opening_Å": 12.2, "charge_e": -0.84, "protons_on_the_face": {"O–H": 1}, "dipole_e_Å": 0.18, "levels_from_the_vacuum_eV": {"highest_filled": -6.81, "lowest_empty": -1.02}}, {"molecules": 2, "per_nm2": 1.4, "is": "one more than the full layer", "bonds_to_the_face": {"O–Si": {"for_each_molecule": 1.0, "mean_Å": 1.68}}, "heights_Å": [2.1, 2.2], "spacing_Å": 4.3, "hidden_share": 0.24, "widest_opening_Å": 8.5, "charge_e": -0.85, "dipole_e_Å": 0.17, "levels_from_the_vacuum_eV": {"highest_filled": -6.85, "lowest_empty": -1.25}}]}, "full_layer": {"criterion": "By our own criterion the layer is full once further molecules would each gain over 0.6 eV less than the first, on average. That includes 0.1 eV, as its first molecule lies deeper than in the separate calculation on the clean face. The rest is the least limit that we use.", "molecules": 1, "per_nm2": 0.7, "count_by_each_method_among_the_listed_coverages": {"r²SCAN+rVV10": 1, "rev-vdW-DF2": 1, "optB88-vdW": 1, "HSE06-D3(BJ)": 1, "ωB97M-V": 1}}, "values": [{"quantity": "the energy of adding the first molecule", "eV": {"r²SCAN+rVV10": 0.01, "rev-vdW-DF2": 0.06, "optB88-vdW": -0.03, "HSE06-D3(BJ)": 0.01, "ωB97M-V": -0.04}, "agreement": "The slab's 5 methods with dispersion disagree on the sign, and span 0.10 eV."}], "structure": {"about": "The full layer as r²SCAN+rVV10 relaxed it, in Å, without the hydrogens on carbon. The vacuum lies along +z.", "cell_in_the_plane": [[12.05, 0.0], [-0.18, 12.04]], "molecules": ["C 12.80 1.01 17.49; C 12.37 0.71 16.10; O 11.04 0.91 15.92; O 13.08 0.33 15.21"], "atoms_of_the_face_that_they_are_bonded_to": "Si 10.28 0.69 14.47"}, "notes_on_the_results": {"doubts": ["The layer that we call full hides 12% of the face, not counting the face's own groups, and has an opening 12.2 Å wide. Molecules in another form might fill that."]}, "run_times": ["search for a layer's packing with the learned potential PET-MAD and D3(BJ), 3 runs (116 to 130 atoms): 2 to 460 s each on 32 vCPUs (AMD EPYC).", "r²SCAN+rVV10 relaxation, with the learned potential PET-MAD choosing the steps, 2 runs (109 atoms): 17 to 53 s each on 16 vCPUs (AMD EPYC).", "r²SCAN+rVV10 single point, with a search for lower electronic states, 4 runs (109 to 119 atoms): 57 to 72 s each on 16 vCPUs (AMD EPYC).", "anneals by molecular dynamics, and relaxations with a learned potential, and not DFT, 2 runs (114 to 119 atoms): 125 to 142 s each on one shared H100.", "r²SCAN+rVV10 start of a relaxation, with the learned potential PET-MAD choosing the steps, 10 runs (114 to 119 atoms): 46 to 90 s each on 16 vCPUs (AMD EPYC).", "r²SCAN+rVV10 relaxation of a molecule in the DFT code, with the learned potential PET-MAD choosing the steps, 2 runs (3 to 8 atoms): 17 to 28 s each on 8 vCPUs (AMD EPYC).", "r²SCAN+rVV10 single point of a molecule in the DFT code, with a search for lower electronic states, 2 runs (3 to 8 atoms): 17 to 28 s each on 8 vCPUs (AMD EPYC).", "rev-vdW-DF2 single point, with a search for lower electronic states, 4 runs (109 to 119 atoms): 33 to 45 s each on 16 vCPUs (AMD EPYC).", "optB88-vdW single point, with a search for lower electronic states, 4 runs (109 to 119 atoms): 35 to 62 s each on 16 vCPUs (AMD EPYC).", "HSE06-D3(BJ) single point, with a search for lower electronic states, 4 runs (109 to 119 atoms): 12 to 17 s each on one H200.", "ωB97M-V single point, with a search for lower electronic states, 3 runs (109 to 119 atoms): 24 to 35 s each on one H200.", "ωB97M-V single point, with a search for lower electronic states (109 atoms): 30 s on one H100.", "rev-vdW-DF2 single point of a molecule in the DFT code, with a search for lower electronic states, 2 runs (3 to 8 atoms): 14 to 15 s each on 8 vCPUs (AMD EPYC).", "optB88-vdW single point of a molecule in the DFT code, with a search for lower electronic states, 2 runs (3 to 8 atoms): 16 to 17 s each on 8 vCPUs (AMD EPYC).", "HSE06-D3(BJ) single point of a molecule in the DFT code, with a search for lower electronic states, 2 runs (3 to 8 atoms): 19 s each on 8 vCPUs (AMD EPYC).", "ωB97M-V single point of a molecule in the DFT code, with a search for lower electronic states, 2 runs (3 to 8 atoms): 41 to 56 s each on 8 vCPUs (AMD EPYC)."]}